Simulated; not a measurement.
{"formula": "BaAsSe3", "space_group": "P2_1/c", "property": "point defect", "of": {"defect": "interstitial H"}, "method": {"name": "DD-RSH-CAM supercell at one k-point, with the atoms held where r²SCAN+rVV10 left them after a search in PBEsol, and corrected for its size", "program": "VASP 6.6.1, with our DFT code for the band gap and the permittivities, and pydefect 0.10.1 for the correction"}, "notes": ["Charges from +1 to −1 were calculated, in a supercell of 60 atoms whose images lie 10.9 Å apart. There, at one mean-value k-point, away from Γ, VASP relaxed 13 defect structures with PBEsol, and then, with r²SCAN+rVV10, the best at each charge that the defect held. A relaxation stops, often at its first step in the second functional, once it is predicted to gain under 4 meV more in the first or 8 meV in the second, and that gain is counted. One that runs out of steps may have up to 50 meV left. The size correction (after Kumagai and Oba) uses a static permittivity of 9.6 to 11.0 by axis.", "Only its likeliest places were calculated, so a lower one may have been missed. Only the nearest neighbours are listed, so longer bonds may be left out.", "The remaining notes are on the crystal's structure and ground state.", "The gap in r²SCAN+rVV10 is typically 20 to 30% too narrow, by our tests."], "structure": {"cell": {"a": 7.187, "b": 8.158, "c": 12.392, "beta": 124.15}, "sites": [["Ba", "4e", 0.207, 0.1025, 0.2495], ["As", "4e", 0.1257, 0.614, 0.067], ["Se", "4e", 0.1269, 0.1938, 0.9536], ["Se", "4e", 0.2936, 0.7083, 0.965], ["Se", "4e", 0.3602, 0.5047, 0.2722]], "relaxed_in": "r²SCAN+rVV10", "starting_structure": "a calculated one from the Alexandria database"}, "values": {"host_band_gap_eV": 2.86, "stable_charges": [1, -1], "transition_levels": [{"charges": "+1/-1", "above_valence_band_eV": 1.73, "below_conduction_band_eV": 1.13}]}, "ground_state": {"method": "r²SCAN+rVV10", "program": "our DFT code", "energy_above_hull_meV_per_atom": 11, "magnetic_order": "none"}, "notes_on_the_results": {"notes": ["VASP then ran DD-RSH-CAM on three of the defect's structures and on the perfect cell, with the atoms held. Those are the states that were stable in r²SCAN or might become so, and the hybrid hasn't tested any other charge. The valence-band top is the perfect cell's highest level, moved by r²SCAN's step from its k-point to the true top, and the gap of 2.9 eV is DD-RSH-CAM's by our DFT code. DD-RSH-CAM's share of exact exchange falls from 100% at short range to 16% at long range, which is the inverse of the crystal's electronic permittivity, and is half way between at 0.4 Å.", "As the Fermi level rises through the gap, the defect's charge goes from +1 to −1. (+1/−1) lies 1.73 eV above the valence-band top and 1.13 eV below the conduction-band bottom. It takes more than one electron at once (negative U), and there the charge 0 lies 0.19 eV higher.", "Counting from the valence-band top, the study from r²SCAN+rVV10's energies, in HSE06's gap of 2.4 eV, has (+1/−1) at 1.37 eV. That puts (+1/−1) 1.04 eV below HSE06's conduction-band bottom.", "At a charge of +1, it has 1 Se at 1.51 Å. At a charge of −1, it has 1 Se at 1.49 Å."], "on_the_method": {"known_error": "This sort of defect wasn't checked systematically, but donors' levels deeper than 0.1 eV were 0.4 eV from measured ones on average, and anion vacancies' 0.2 eV."}}, "run_times": {"this_property": ["Our DFT code, r²SCAN DFPT permittivity and Born charges with their ground state (20 atoms, 24 k-points, further k-points of its own for the field's response): 40 s on 16 vCPUs (AMD EPYC).", "Our DFT code, RPA@r²SCAN dielectric matrix at one q-point with its ground state (20 atoms, 2 k-points, 2,508 empty bands, 100 eV screening cutoff): 4.3 min on 16 vCPUs (Intel Xeon).", "Our DFT code, DD-RSH-CAM single point (20 atoms, 24 k-points): 4.5 min on 32 vCPUs (Intel Xeon).", "Our DFT code, DD-RSH-CAM's screened stand-in single point with band energies (20 atoms, 24 k-points, bands at 5 k-points): 4.1 min on 32 vCPUs (AMD EPYC).", "Our DFT code, r²SCAN single point (20 atoms, 24 k-points): 21 s on 4 vCPUs (AMD EPYC).", "Our DFT code, r²SCAN single point (20 atoms, 72 k-points): 15 s on 16 vCPUs (AMD EPYC).", "Our DFT code, r²SCAN single point with band energies, 4 runs (20 atoms): from 12 s (36 k-points, bands at 4 k-points) to 21 s (24 k-points, bands at 36 k-points) on 16 vCPUs (AMD EPYC), summing to 71 s.", "Our DFT code, HSE06 single point with band energies (20 atoms, 24 k-points, bands at 5 k-points): 5.6 min on 32 vCPUs (AMD EPYC).", "Our DFT code, r²SCAN DFPT Γ-point phonons, permittivity and Born charges with their ground state (20 atoms, 24 k-points, further k-points of its own for the field's response): 2.4 min on 16 vCPUs (AMD EPYC).", "pydefect, finite-size charge corrections, 15 runs: 2 to 3 s each on 4 vCPUs (AMD EPYC), summing to 32 s.", "Its runs, timed or not, include those on the perfect crystal, and the semilocal search for the defect's structures."]}}